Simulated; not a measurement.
{"formula": "MoCo2Zn2", "space_group": "Cmmm", "property": "magnetocrystalline anisotropy and orbital moments", "method": {"name": "r²SCAN with spin–orbit coupling, in the projected form, by second variation, summed by tetrahedra", "program": "dft", "known_error": "On 20 ferromagnetic metals in our tests, given their measured structures and orders, it had the measured easy direction for 16 and the anisotropy constant within a factor of two for 10, but another order can reverse its sign. r²SCAN has no unique form for spins that can tilt. On 60 random magnets with small cells, in the DFT code but with smearing, older PAW data and coarser k-meshes, the spin–orbit part in its multicollinear form, which we trust less, differed from the projected form's by a median of 21%, and had the other sign for 6. In the projected form, second variation came within 10% of self-consistent runs for 56 of the 58 of those that had both."}, "notes": ["The anisotropy is for 0 K, and includes the dipolar energy. We haven't tested the orbital moments against measurements.", "The remaining notes are on the crystal's structure and ground state.", "r²SCAN puts the magnetic metals Cr, Fe and Co too low in energy beside many of their compounds, so one that has been made can seem unstable, most of all where that element is among its competing phases.", "r²SCAN can give a metal moments that are too large, or that the real one lacks, and can choose the wrong order."], "structure": {"cell": {"a": 2.71, "b": 17.982, "c": 2.74}, "sites": [["Mo", "2a", 0, 0, 0], ["Co", "4j", 0, 0.4041, 0.5], ["Zn", "4i", 0, 0.1862, 0]], "relaxed_in": "r²SCAN", "starting_structure": "a calculated one from the Alexandria database"}, "values": {"anisotropy_constant_MJ_per_m3": 0.49, "anisotropy_energy_meV_per_magnetic_atom": 0.1, "easy_axis": "[1 −4 0]", "direction_is_clear_of_the_k_point_error": true, "orbital_moments_μB": {"spins along [1 −4 0]": {"Co": 0.071}, "spins along [1 0.01 0]": {"Co": 0.071}}}, "ground_state": {"method": "r²SCAN", "program": "dft", "energy_above_hull_meV_per_atom": 127, "magnetic_order": "antiferromagnetic"}, "notes_on_the_results": {"notes": ["In the calculated order, spins are opposed in all of the Co–Co pairs at 2.71 Å and in all at 2.74 Å. The real crystal's pattern can be another.", "Spin–orbit coupling is added to the collinear state by second variation. In r²SCAN the spin moments within atomic spheres are Co ±1.46 μB.", "The easiest direction is [1 −4 0]. Spins along [1 0.01 0] cost 0.102 meV per magnetic atom more, and along c, the hardest, 0.105. The barrier between the first two is K = 0.49 MJ/m³, to within about 0.01 from the k-points and how they are summed. The order has less symmetry than the crystal, and this is for the domain whose spins are reversed by the shortest step along [1 −1 0] and kept by that along [110].", "In meV per magnetic atom, the energy along [1 0.01 0] less that along [1 −4 0] is made of +0.093 from spin–orbit coupling in second variation with smearing, +0.000 from removing the smearing and +0.009 from the dipolar fields between the atoms (without a sample's shape). Half the change in each element's spin–orbit energy is Mo +0.001, Co +0.073, Zn +0.019. That splits what two elements cause together equally between them, and would add up to the first part if second order were exact.", "Orbital moments are means over a site's atoms, projected on orthogonalised (Löwdin) atomic orbitals, in second variation, and positive where parallel to the atom's spin.", "The dipolar part is summed over the spin density of the run without spin–orbit coupling. It leaves out each atom's field on itself, taking an atom to be all the points that lie nearest to it. With touching spheres as the atoms, it would be +0.008 meV per magnetic atom, in place of +0.009.", "In its projected form, r²SCAN sees the spin density only along the direction that is being tested, so a tilt of the spins away from that direction has no exchange field.", "The finest k-mesh has 3,200 points. The directions' energies are summed on it by tetrahedra, which have no smearing but converge more slowly with the k-mesh. The density, the spin and orbital moments and the elements' shares have a Gaussian smearing of 0.1 eV. The PAW data and the cutoff, of 561 eV, are the defaults of the DFT code."]}, "run_times": {"this_property": ["r²SCAN single point (10 atoms, 400 k-points, spin-polarised): 40 s on 8 vCPUs (Intel Xeon).", "NumPy and SciPy, dipolar sum over the spin density: 4 s on 8 vCPUs (Intel Xeon).", "r²SCAN single point with force-theorem magnetic anisotropy, continued from the converged state (10 atoms, 400 k-points, 3,200-point k-mesh for the non-self-consistent bands, spin-polarised): 7.2 min on 8 vCPUs (Intel Xeon).", "Together these used 64 vCPU-minutes."]}}